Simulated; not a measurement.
{"formula": "CaCoAs2O7", "space_group": "P2_1/c", "property": "electric field gradients and quadrupole couplings", "method": {"name": "r²SCAN+U (U = 2.3 eV on Co)", "program": "dft", "known_error": "In our tests on 74 crystals, none a known magnet or with a U, 83 quadrupole couplings lay typically 10% from the measured ones, but small ones can be far off, and in four salts with nearly degenerate d orbitals Fe's Mössbauer splittings were mostly 1.6 to 3 times too large."}, "notes": ["The gradients are for atoms at rest. Vzz is the tensor's principal value of largest size. A coupling is the size of eQVzz/h, for the isotope's tabulated quadrupole moment Q (Stone, IAEA, INDC(NDS)-0833, 2021). A site's number counts its element's sites in the structure's order.", "The gradients are those of the magnetic state, whose order, uneven filling of the orbitals or slight distortion can give a site a gradient or an asymmetry that the structure's symmetry forbids. Where it makes a site's atoms differ, the largest is given. An NQR line leaves out the hyperfine field of that order, which would split it.", "The remaining notes are on the crystal's structure and ground state.", "In our tests on oxides, the gap in r²SCAN with a U missed measured ones by 0.5 eV on average, and was about as often too wide as too narrow.", "r²SCAN+U can choose the wrong magnetic order, or give one to a crystal that really has none."], "caution": "Some of these results are doubtful; see the notes after them.", "values": {"sites": {"Ca": {"Vzz_1e21_V_per_m2": 2.77, "asymmetry": 0.47, "isotope": "43Ca", "quadrupole_coupling_size_MHz": 2.74, "highest_NQR_line_MHz": 0.573}, "Co": {"Vzz_1e21_V_per_m2": 7.56, "asymmetry": 0.96, "isotope": "59Co", "quadrupole_coupling_size_MHz": 76.8, "highest_NQR_line_MHz": 14.8}, "As1": {"Vzz_1e21_V_per_m2": 13.8, "asymmetry": 0.05, "Vzz_axis": "towards a neighbouring O", "isotope": "75As", "quadrupole_coupling_size_MHz": 103, "highest_NQR_line_MHz": 51.7}, "As2": {"Vzz_1e21_V_per_m2": 12.0, "asymmetry": 0.26, "Vzz_axis": "towards a neighbouring O", "isotope": "75As", "quadrupole_coupling_size_MHz": 90.5, "highest_NQR_line_MHz": 45.7}, "O1": {"Vzz_1e21_V_per_m2": 14.1, "asymmetry": 0.1, "isotope": "17O", "quadrupole_coupling_size_MHz": 8.74, "highest_NQR_line_MHz": 2.62}, "O2": {"Vzz_1e21_V_per_m2": 13.6, "asymmetry": 0.27, "isotope": "17O", "quadrupole_coupling_size_MHz": 8.4, "highest_NQR_line_MHz": 2.48}, "O3": {"Vzz_1e21_V_per_m2": 13.9, "asymmetry": 0.22, "isotope": "17O", "quadrupole_coupling_size_MHz": 8.59, "highest_NQR_line_MHz": 2.55}, "O4": {"Vzz_1e21_V_per_m2": 14.3, "asymmetry": 0.69, "isotope": "17O", "quadrupole_coupling_size_MHz": 8.84, "highest_NQR_line_MHz": 2.46}, "O5": {"Vzz_1e21_V_per_m2": 13.5, "asymmetry": 0.14, "isotope": "17O", "quadrupole_coupling_size_MHz": 8.36, "highest_NQR_line_MHz": 2.5}, "O6": {"Vzz_1e21_V_per_m2": 13.0, "asymmetry": 0.28, "isotope": "17O", "quadrupole_coupling_size_MHz": 8.07, "highest_NQR_line_MHz": 2.39}, "O7": {"Vzz_1e21_V_per_m2": 12.7, "asymmetry": 0.28, "isotope": "17O", "quadrupole_coupling_size_MHz": 7.85, "highest_NQR_line_MHz": 2.32}}}, "structure": {"cell": {"a": 7.372, "b": 8.98, "c": 9.332, "beta": 111.06}, "sites": [["Ca", "4e", 0.2424, 0.0637, 0.0541], ["Co", "4e", 0.3024, 0.0504, 0.6908], ["As", "4e", 0.0847, 0.7361, 0.7735], ["As", "4e", 0.4902, 0.7013, 0.0512], ["O", "4e", 0.0767, 0.6368, 0.6201], ["O", "4e", 0.1244, 0.2311, 0.6954], ["O", "4e", 0.1649, 0.5874, 0.2882], ["O", "4e", 0.2562, 0.6439, 0.9343], ["O", "4e", 0.3515, 0.1884, 0.5388], ["O", "4e", 0.4772, 0.0856, 0.3021], ["O", "4e", 0.4965, 0.6184, 0.5981]], "relaxed_in": "r²SCAN+U (U = 2.3 eV on Co)", "starting_structure": "a calculated one from the Materials Project"}, "ground_state": {"method": "r²SCAN+U", "program": "dft", "energy_above_hull_meV_per_atom": 11, "magnetic_order": "antiferromagnetic"}, "notes_on_the_results": {"notes": ["By Löwdin's projections, As1's p orbital along the axis of Vzz holds 0.66 electrons, and the two across it 0.66 each on average; As2's p orbital along the axis of Vzz holds 0.65 electrons, and the two across it 0.67 each on average. These counts move charge from anions to cations, so they compare only between sites with like neighbours, and to about 0.03 electron. In our tests an imbalance of under 0.2 electron followed the gradient poorly.", "Where the asymmetry is near 1, Vzz's sign and axis say little.", "The remaining notes are on the crystal's structure and ground state.", "The electrons with a U may settle in several states, and this is the lowest that a search found in this cell."]}, "run_times": {"this_property": ["r²SCAN+U single point with electric field gradients (44 atoms, 72 k-points, spin-polarised): 3.3 min on 16 vCPUs (AMD EPYC).", "r²SCAN+U single point (44 atoms, 72 k-points, spin-polarised): 3.4 min on 16 vCPUs (AMD EPYC).", "Together these used 1.8 vCPU-hours."]}}